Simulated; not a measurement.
{"formula": "Ni2RuPt3", "space_group": "Cmmm", "property": "electric field gradients and quadrupole couplings", "method": {"name": "r²SCAN", "program": "our DFT code", "known_error": "These runs use our DFT code's usual PAW data, as the ground state did."}, "notes": ["The gradients are for atoms at rest. Vzz is the tensor's principal value of largest size. A coupling is the size of eQVzz/h, for the isotope's tabulated quadrupole moment Q (Stone, IAEA, INDC(NDS)-0833, 2021). A site's number counts its element's sites in the structure's order.", "Spin–orbit coupling is left out, which can move the gradients at and beside Pt. In our tests it moved some heavy elements' by next to nothing, and Bi's in Bi₂Se₃ by over half.", "The gradients are those of the magnetic state, whose order, uneven filling of the orbitals or slight distortion can give a site a gradient or an asymmetry that the structure's symmetry forbids. Where it makes a site's atoms differ, the largest is given. An NQR line leaves out the hyperfine field of that order, which would split it.", "The remaining notes are on the crystal's structure and ground state.", "The magnetic orders were compared without spin–orbit coupling, which is strong on Ru, and can change which is lowest.", "r²SCAN can give a metal moments that are too large, or that the real one lacks, and can choose the wrong order."], "caution": "Some of these results are doubtful; see the notes after them.", "values": {"sites": {"Ni1": {"Vzz_1e21_V_per_m2": -3.53, "asymmetry": 0.49, "isotope": "61Ni", "quadrupole_coupling_size_MHz": 13.8, "highest_NQR_line_MHz": 7.18}, "Ni2": {"Vzz_1e21_V_per_m2": -3.71, "asymmetry": 0.28, "isotope": "61Ni", "quadrupole_coupling_size_MHz": 14.5, "highest_NQR_line_MHz": 7.35}, "Ni3": {"Vzz_1e21_V_per_m2": 2.97, "asymmetry": 0.78, "isotope": "61Ni", "quadrupole_coupling_size_MHz": 11.6, "highest_NQR_line_MHz": 6.38}, "Ru": {"Vzz_1e21_V_per_m2": 1.45, "asymmetry": 0.43, "isotope": "101Ru", "quadrupole_coupling_size_MHz": 16.2, "highest_NQR_line_MHz": 4.7}, "Pt1": {"Vzz_1e21_V_per_m2": 3.92, "asymmetry": 0.48, "Vzz_axis": "along c"}, "Pt2": {"Vzz_1e21_V_per_m2": 3.25, "asymmetry": 0.04, "Vzz_axis": "at 42° to its shortest bond (to Ni)"}}}, "structure": {"cell": {"a": 3.815, "b": 11.47, "c": 7.454}, "sites": [["Ni", "2a", 0, 0, 0], ["Ni", "2d", 0, 0, 0.5], ["Ni", "4i", 0, 0.3313, 0], ["Ru", "4j", 0, 0.3291, 0.5], ["Pt", "4l", 0, 0.5, 0.2453], ["Pt", "8n", 0, 0.1651, 0.2443]], "relaxed_in": "r²SCAN", "starting_structure": "a calculated one from the Alexandria database"}, "ground_state": {"method": "r²SCAN", "program": "our DFT code", "energy_above_hull_meV_per_atom": 56, "magnetic_order": "ferromagnetic"}, "notes_on_the_results": {"notes": ["By Löwdin's projections in our DFT code, Pt1's d orbitals hold 8.95 electrons, and dxy + dx²−y² − (dxz + dyz)/2 − dz² is −0.09, with z along the axis of Vzz; Pt2's d orbitals hold 8.93 electrons, and dxy + dx²−y² − (dxz + dyz)/2 − dz² is −0.04, with z along the axis of Vzz. These counts move charge from anions to cations, so they compare only between sites with like neighbours, and to about 0.03 electron. A positive imbalance makes Vzz more positive, but uneven p orbitals, which aren't counted, often outweigh it.", "The gradient at Pt1 and Pt2 is what is left of large parts that cancel.", "The gradient at Ni1, Ni2 and Ni3 is less sure than the known error says. In our repeats of gradients over 0.3 × 10²¹ V/m² that passed our other checks, our DFT code's and VASP's sizes differed by over a quarter at 17 of 48 sites of Ni, against 4% of the sites of most other elements.", "At Ni1, Ni2, Ni3 and Ru, a coarser mesh of k-points may change the gradient by up to a quarter, or by 0.04 × 10²¹ V/m² where it is small.", "We haven't compared a gradient at Pt1 and Pt2 with measurement, so the known error doesn't cover it."]}, "run_times": {"this_property": ["Our DFT code, r²SCAN single point with electric field gradients (12 atoms, 1,152 k-points, spin-polarised): 2.3 min on 16 vCPUs (Intel Xeon).", "Our DFT code, r²SCAN single point with electric field gradients on a coarser k-mesh as a check (12 atoms, 540 k-points, spin-polarised): 54 s on 16 vCPUs (Intel Xeon).", "Our DFT code, r²SCAN single point (12 atoms, 540 k-points, spin-polarised): 65 s on 16 vCPUs (AMD EPYC).", "Together these used 69 vCPU-minutes."]}}